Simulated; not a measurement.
{"formula": "BaSO4", "space_group": "Pnma", "property": "a first look at the mean thermal expansion and, from orthorhombic up, each axis's", "method": {"name": "quasi-harmonic phonons in a learned potential, starting from the crystal as relaxed in r²SCAN", "program": "the learned potential PET-OMAD", "settings": {"potential": "PET-OMAD"}, "run_in": "PET-OMAD", "by_quantity": ["bulk modulus: PET-OMAD, Reuss's bound at 300 K, on a structure that the potential relaxed and DFT didn't", "Grüneisen parameter: PET-OMAD, quasi-harmonic to first order, on a structure that the potential relaxed and DFT didn't, at 300 K", "heat capacity: PET-OMAD, quasi-harmonic to first order, at constant pressure, on a structure that the potential relaxed and DFT didn't, at 300 K", "linear thermal expansion: PET-OMAD, quasi-harmonic to first order, on a structure that the potential relaxed and DFT didn't, at 300 K; a mean over directions"], "in_general": "The potential, not DFT, relaxes the crystal, whose phonons are calculated with it pulled and pushed. Grüneisen's relation gives the expansion, at the volume of 0 K. A potential's phonons can change erratically with strain. Which axis expands most is often wrong. The potential gives the forces and stresses. Our own scripts relax the crystal and take its compliance and force constants by finite differences, phonopy interpolates those, and the scripts sum over the modes.", "caveats": ["In our test PET-OMAD ranked the axes rightly for only 11 of 22 crystals. It leaves out electrons, spins, defects, melting and other changes of phase, and any anharmonicity beyond the modes' shift with strain.", "This first-order formula was chosen here over the full quasi-harmonic one because it matched measured expansions better, and this crystal may have been among those compared."]}, "caution": "Some of these results are doubtful; see the notes after them.", "values": {"mean_linear_thermal_expansion_at_300_K_by_a_learned_potential_in_10⁻⁶/K": 19.4, "mean_linear_thermal_expansion_from_300_to_1000_K_by_a_learned_potential_in_10⁻⁶/K": null, "mean_Grüneisen_parameter_at_300_K_by_a_learned_potential": 1.52, "thermal_pressure_coefficient_at_300_K_by_a_learned_potential_in_MPa/K": 3.02, "Reuss_bulk_modulus_at_300_K_by_a_learned_potential_in_GPa": "47.4 (and 54.6 at 0 K without vibrations)", "heat_capacity_at_constant_pressure_at_300_K_by_a_learned_potential_in_J/(K·mol_of_atoms)": 17.8, "thermal_expansion_along_a_at_300_K_by_a_learned_potential_in_10⁻⁶/K": -38.1, "thermal_expansion_along_b_at_300_K_by_a_learned_potential_in_10⁻⁶/K": 91.6, "thermal_expansion_along_c_at_300_K_by_a_learned_potential_in_10⁻⁶/K": 4.6}, "structure": {"cell": {"a": 8.906, "b": 5.453, "c": 7.176}, "sites": [["Ba", "4c", 0.1846, 0.25, 0.1577], ["S", "4c", 0.0635, 0.25, 0.6906], ["O", "4c", 0.1852, 0.25, 0.5503], ["O", "4c", 0.4136, 0.25, 0.8942], ["O", "8d", 0.0807, 0.029, 0.8115]], "relaxed_in": "r²SCAN", "starting_structure": "a measured one from the Crystallography Open Database"}, "notes_on_the_results": {"notes": ["Thermal expansion, quasi-harmonic to first order, in the learned potential PET-OMAD, which learned PBEsol. The potential itself relaxed the crystal, to 14.33 Å³ per atom, and every value here is for that structure, which DFT didn't relax. The phonons are on a dense mesh, with the crystal pulled and pushed a little. The axes are those of its cell in Pnma, with a = 8.86, b = 5.43 and c = 7.14 Å. The values along them are very unsure: the length of our pulls alone can part two equivalent directions by 10 × 10⁻⁶/K, as it did when hcp Zr was treated as orthorhombic. In our test PET-OMAD ranked the axes rightly for only 11 of 22 crystals. It leaves out electrons, spins, defects, melting and other changes of phase, and any anharmonicity beyond the modes' shift with strain.", "At 300 K the mean linear coefficient is 19.4 × 10⁻⁶/K: −38.1 along a, 91.6 along b and 4.6 along c. The mean coefficient is 14.4 at 100 K and 18.2 at 200 K. By 400 K its length along an axis has changed by over 1.7%, beyond which this first-order theory isn't trusted. At face value, and if the crystal stays solid, it gives an average of 20.5 from 300 to 1000 K, which isn't counted as a result. The modes and the stiffness are kept as at 0 K, so a real crystal's coefficient usually rises further when hot.", "At 300 K the coefficient is the mean Grüneisen parameter, 1.52, times the heat capacity, 1.99 J/(K cm³), over three times the bulk modulus, 52.1 GPa by Reuss's bound, all at the volume that zero-point motion gives at 0 K. The first two multiply to the thermal pressure coefficient, by which the pressure rises at fixed volume: 3.02 MPa/K.", "The lowest third of the modes, at 90 cm⁻¹ on average and with 46% of their kinetic energy on Ba, have a Grüneisen parameter of 1.83, and add 11.0 × 10⁻⁶/K to the mean coefficient. For the middle third (319 cm⁻¹, 86% on O) those are 1.62 and 8.0, and for the highest (896 cm⁻¹, 71% on O) 0.22 and 0.4.", "If the cell were held, the thermal pressure would grow by 0.93 along a, 5.03 along b and 1.81 along c, in MPa/K. The compliances that turn that into strain, at the volume of 0 K, are S₁₁ = 17.7, S₂₂ = 21.0, S₃₃ = 11.7, S₁₂ = −9.71, S₁₃ = −3.19 and S₂₃ = −2.71 per TPa.", "Zero-point motion changes the static crystal's volume by +0.87%, and warming to 300 K by a further +1.29%. That takes the bulk modulus from the static crystal's 54.6 GPa to 47.4. The heat capacity at 300 K is 17.3 J/(K·mol of atoms) at constant volume, and 17.8 at constant pressure."], "on_the_method": {"caveats": ["The phonons are on a dense mesh, with the crystal pulled and pushed a little. The axes are those of its cell in Pnma, with a = 8.86, b = 5.43 and c = 7.14 Å. The values along them are very unsure: the length of our pulls alone can part two equivalent directions by 10 × 10⁻⁶/K, as it did when hcp Zr was treated as orthorhombic."]}}, "run_times": {"this_calculation": ["The learned potential PET-OMAD, relaxation (24 atoms): 10 s on 4 vCPUs (Intel Xeon).", "The learned potential PET-OMAD, relaxation, and quasi-harmonic phonons in supercells (24-atom unit cell): 5.8 min on 4 vCPUs (Intel Xeon).", "Together these used 24 vCPU-minutes."]}}